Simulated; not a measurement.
{"formula": "Al11O15N", "space_group": "P1", "property": "Pockels effect", "method": {"name": "r²SCAN perturbation theory for χ⁽²⁾, the Raman tensors, the Born charges and the vibrations at Γ, in a clamped cell at 0 K and at low optical frequency", "program": "The DFT code, with our own scripts for combining those by Veithen, Gonze and Ghosez's formula", "known_error": "In our tests on ten bulk crystals with gaps over 1.5 eV in r²SCAN, a main entry was typically 16% from the measured one and 0.6 to 1.3 times it, but three or four times off against films of AlN and GaN, and other entries were rougher."}, "notes": ["r is in Voigt's notation, with x along a, y along b and z normal to both. Symmetry gives the entries that aren't listed, and all change sign in the inverted crystal.", "Each largest value is over all polarisations of the light and directions of the field. The field's sense, which isn't given, is the one that makes r positive, and its parts' signs follow that.", "A field E changes the refractive index n by −n³rE/2.", "The electrons' and the ions' parts are given for the six largest entries only.", "The remaining notes are on the crystal's structure and ground state.", "The gap in r²SCAN is typically 20 to 30% too narrow, by our tests."], "values": {"largest_r_pm_per_V": 0.19, "largest_n3r_pm_per_V": 1.02, "largest_n3r_over_the_permittivity_along_the_field_pm_per_V": 0.12, "of_the_largest_r": {"light_polarised": "at θ = 67° from z and φ = −36° from x", "field": "at θ = 67° from z and φ = 121° from x", "electrons_part_pm_per_V": 0.08, "ions_part_pm_per_V": 0.11, "clamped_permittivity_along_the_field": 8.78, "vibrations_that_give_most": [{"frequency_cm-1": 406, "part_pm_per_V": -0.11, "kinetic_energy": "62% on O and 36% on Al"}]}, "r_pm_per_V": {"r12": 0.17, "r33": 0.12, "r61": 0.09, "r43": -0.07, "r22": 0.05, "r51": -0.05, "r42": -0.03, "r11": 0.03, "r32": 0.03, "r62": -0.03, "r21": -0.02, "r53": 0.02, "r31": 0.01, "r63": -0.01, "r13": 0.01, "r52": -0.01, "r23": 0.0, "r41": 0.0}, "electrons_parts_pm_per_V": {"r12": 0.06, "r33": 0.08, "r61": 0.06, "r43": -0.04, "r22": 0.02, "r51": -0.02}, "ions_parts_pm_per_V": {"r12": 0.11, "r33": 0.04, "r61": 0.03, "r43": -0.04, "r22": 0.03, "r51": -0.02}, "refractive_indices_for_light_polarised": {"at θ = 52° from z and φ = −174° from x": 1.746, "at θ = 50° from z and φ = −41° from x": 1.756, "at θ = 64° from z and φ = 73° from x": 1.759}}, "structure": {"cell": {"a": 5.58, "b": 5.642, "c": 7.872, "alpha": 89.85, "beta": 88.84, "gamma": 89.77}, "sites": [["Al", "1a", 0, 0, 0], ["Al", "1a", 0.0009, 0.4875, 0.0002], ["Al", "1a", 0.0145, 0.2455, 0.6168], ["Al", "1a", 0.0311, 0.7396, 0.3555], ["Al", "1a", 0.2668, 0.2421, 0.2382], ["Al", "1a", 0.2721, 0.7498, 0.7372], ["Al", "1a", 0.5007, 0.745, 0.1191], ["Al", "1a", 0.5196, 0.236, 0.8568], ["Al", "1a", 0.5343, 0.002, 0.4844], ["Al", "1a", 0.5328, 0.4884, 0.4743], ["Al", "1a", 0.7596, 0.7499, 0.738], ["O", "1a", 0.0163, 0.9745, 0.7453], ["O", "1a", 0.0171, 0.5157, 0.7461], ["O", "1a", 0.035, 0.4869, 0.2278], ["O", "1a", 0.0365, 0.9951, 0.2283], ["O", "1a", 0.242, 0.7405, 0.978], ["O", "1a", 0.2484, 0.2436, 0.9927], ["O", "1a", 0.2812, 0.2465, 0.4818], ["O", "1a", 0.283, 0.7342, 0.4968], ["O", "1a", 0.497, 0.4889, 0.245], ["O", "1a", 0.4975, 0.9958, 0.2508], ["O", "1a", 0.5161, 0.5079, 0.7297], ["O", "1a", 0.7531, 0.2488, 0.4987], ["O", "1a", 0.7619, 0.7383, 0.4896], ["O", "1a", 0.7754, 0.7425, 0.9853], ["O", "1a", 0.7877, 0.2458, 0.972], ["N", "1a", 0.5149, 0.9737, 0.727]], "relaxed_in": "r²SCAN", "starting_structure": "a calculated one from the Materials Project"}, "ground_state": {"method": "r²SCAN", "program": "dft", "energy_above_hull_meV_per_atom": 53, "magnetic_order": "none"}, "notes_on_the_results": {"notes": ["The electrons' response keeps r²SCAN's own gap, which is about 5.0 eV on its k-mesh, though a mesh can miss the band edges. The cell is clamped, as above its acoustic resonances, so the part that a piezoelectric strain adds is left out.", "The product n³r is largest for about the same light and field as r.", "The ratio of n³r to the clamped permittivity along the field is largest for about the same light and field as r."]}, "run_times": {"this_property": ["r²SCAN DFPT Raman tensors and χ⁽²⁾ with their ground state (27 atoms, 18 k-points, 48-point k-mesh for the density and further k-points of its own for the field's response): 1.7 min on 16 vCPUs (AMD EPYC).", "r²SCAN DFPT Γ-point phonons, permittivity and Born charges with their ground state (27 atoms, 36 k-points, further k-points of its own for the field's response): 62 s on 16 vCPUs (AMD EPYC).", "Together these used 43 vCPU-minutes."]}}